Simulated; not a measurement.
{"formula": "KNb13O33", "space_group": "C2/m", "property": "band gap", "method": {"name": "HSE06, without phonons or spin–orbit coupling, but for the values that name the coupling", "program": "dft", "known_error": "In our tests on 25 oxides of early transition metals to which it gave 2 to 4 eV, HSE06 missed the measured gap, mostly an edge of absorption, by 0.4 eV on average, and was usually too wide."}, "notes": ["HSE06's band edges were sought on its k-mesh, at points where the ground state's bands lie at or near their edges, and where its own levels pointed to a narrower gap. So a place that symmetry doesn't fix is usually taken from those bands, and is only rough.", "Coordinates of k are in the reciprocal axes of the conventional cell."], "values": {"band_gap_eV": 3.22, "gap_type": "indirect", "valence_top_at": "zone-boundary point k = (0.5, 0.5, 0)", "conduction_bottom_at": "zone-boundary point k = (1, 0, 0)", "least_direct_gap_eV": 3.66, "least_direct_gap_at": "near k = (1, 0.45, −0.49)", "band_gap_with_spin_orbit_eV": 3.22}, "structure": {"cell": {"a": 22.685, "b": 3.823, "c": 15.42, "beta": 90.95}, "sites": [["K", "2a", 0, 0, 0], ["Nb", "2d", 0, 0.5, 0.5], ["Nb", "4i", 0.2078, 0, 0.1278], ["Nb", "4i", 0.276, 0, 0.3618], ["Nb", "4i", 0.3438, 0, 0.5929], ["Nb", "4i", 0.3613, 0, 0.0312], ["Nb", "4i", 0.4112, 0, 0.8208], ["Nb", "4i", 0.4307, 0, 0.2707], ["O", "2c", 0, 0, 0.5], ["O", "4i", 0.0699, 0, 0.7478], ["O", "4i", 0.1118, 0, 0.1668], ["O", "4i", 0.154, 0, 0.9977], ["O", "4i", 0.1804, 0, 0.4016], ["O", "4i", 0.2339, 0, 0.2368], ["O", "4i", 0.2483, 0, 0.6373], ["O", "4i", 0.2768, 0, 0.0689], ["O", "4i", 0.3047, 0, 0.4729], ["O", "4i", 0.3166, 0, 0.8863], ["O", "4i", 0.3477, 0, 0.3049], ["O", "4i", 0.3696, 0, 0.7108], ["O", "4i", 0.4013, 0, 0.1307], ["O", "4i", 0.4176, 0, 0.5472], ["O", "4i", 0.4259, 0, 0.9497], ["O", "4i", 0.4655, 0, 0.3794], ["O", "4i", 0.4869, 0, 0.7902]], "relaxed_in": "r²SCAN", "starting_structure": "a calculated one from the Materials Cloud three-dimensional crystals database, as copied in the data set Massive Atomic Diversity"}, "ground_state": {"method": "r²SCAN", "program": "dft", "energy_above_hull_meV_per_atom": 4, "band_gap_eV": 2.29, "magnetic_order": "none"}, "notes_on_the_results": {"notes": ["Spin–orbit coupling doesn't change the gap in r²SCAN on this structure, and so is taken not to change HSE06's."]}, "run_times": {"this_property": ["HSE06 single point with band energies (47 atoms, 20 k-points, bands at 5 k-points): 81 s on 32 vCPUs (AMD EPYC).", "r²SCAN+SOC single point with band energies (47 atoms, 20 k-points, with a search for the band edges over many further k-points): 79 s on 16 vCPUs (AMD EPYC).", "Together these used 64 vCPU-minutes.", "Of these, the runs added for a study of the band edges with spin–orbit coupling (methods run: r²SCAN+SOC) used 21 vCPU-minutes.", "A calculation may also rest on runs that weren't added for it."]}}